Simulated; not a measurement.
{"material": "amorphous SiO₂/largely crystalline HfO₂ with an oxide layer of 50% Sc and 50% Tc", "family": "dipole layers between amorphous silica and largely crystalline hafnia", "design": {"dopant": "Sc", "codopant": "Tc", "share": 50}, "added_cations_1e14_per_cm2": {"Sc": 3.63, "Tc": 3.63}, "method": "Learned potentials made this structure. NEP89 quenched the two films, and PET-MAD relaxed them, and then, with every mass set to 25 u, melted the middle of the stack at 5000 K, held it at 3200 K for 4.5 ps, cooled it to 1400 K in 9 ps and then to 100 K, and relaxed it. r²SCAN at 500 eV (PAW, Γ point, dipole correction) then relaxed it for up to 12 steps, towards 0.12 eV/Å. Atoms tagged 0 stayed where the potentials put them, and those tagged 2 moved as one body. The undoped stacks' and crystalline oxides' values were calculated beforehand in the DFT code, with the same PAW files. A threshold shift is the vacuum step of a blank, which is the same stack with a layer of HfO₂, less this stack's. In trials with Tc alone, no chain of bonds joined the silica to the hafnia in 8 of 11 cells. The shift of such a cell is that of two separate faces with the oxide between them, and not of a bonded gate stack.", "check_against_measurements": "This method missed its check: for six elements, differences between mean shifts were 0.32 V off, where 0.25 was allowed and predicting no change gives 0.44. That supports a large change's direction, and not its size. The other quantities are unchecked. Measured with Sc alone, in other stacks: −0.05 V for a whole film of its oxide, with fixed charge taken out (Adachi et al., ECS Transactions 11(4), 157, 2007). No measured shift was compared for Tc.", "limits": "There is no silicon channel, gate metal or fixed charge, and the layer was put at the interface by hand. The potentials have no explicit long-range electrostatics. PET-MAD's energies favour large dipoles more than r²SCAN's do, so it probably exaggerates differences between layers. The slab's free faces can set its gap. The melt's height is fixed by an assumed volume for each oxide, which the added thickness mostly repeats.", "note": "This is one small glass. Its step scatters from glass to glass by 0.6 to 1.2 V, depending on the layer, so only the mean of many is a prediction. A state's shares are as the DFT code divides it among the atoms, and another division would give other shares.", "zero_of_the_shifts": "The blank only adds HfO₂ to HfO₂, which should shift nothing, yet its vacuum step lies 0.26 ± 0.05 V from that of the stack with no layer, for an unknown cause. So the zero of these shifts is unsure by about that much, and those from the blank were mostly more negative than the measured ones. This layer's mean shift is negative from the blank and positive from the stack with no layer, so the calculation doesn't show which way it moves a threshold.", "threshold_shift_of_all_cells_V": {"mean": -0.241, "standard_error": 0.084, "cells": 105, "mean_from_the_stack_with_no_layer": 0.039}, "left_out_of_the_mean_because": "the gap was under 0.2 eV", "r2SCAN": {"vacuum_step_hafnia_less_silica_eV": 0.682, "slab_gap_eV": 0.059, "highest_filled_state_shares": {"O": 0.95, "Si": 0.0, "Hf": 0.05, "Sc": 0.0, "Tc": 0.0}, "lowest_empty_state_shares": {"O": 0.5, "Si": 0.01, "Hf": 0.0, "Sc": 0.0, "Tc": 0.48}, "threshold_shift_V": -1.972, "largest_force_left_eV_per_angstrom": 0.093, "dopants": {"Sc": {"effective_coordination_number": 4.76, "oxygen_bond_angstrom": 2.082, "share_of_its_oxygens_on_Si": 0.0, "share_of_its_oxygens_on_Hf": 0.88}, "Tc": {"effective_coordination_number": 3.98, "oxygen_bond_angstrom": 1.731, "share_of_its_oxygens_on_Si": 0.18, "share_of_its_oxygens_on_Hf": 0.35}}, "Si_O_Si_bridges": 46, "oxygens_on_one_Si": 4, "O_O_bonds": 0}, "structure_from_the_learned_potentials": {"cell_angstrom": [10.5, 10.5, 31.0], "elements": "O Si O Si O O O Si Si Si Si O O O O O O O Si O O O O O O O O Si Si O O O Si Si Si Si O O O O O Si O Si Si O O Si O O O Si Si Si O O Si O O O O O O O O O O Si Si O O Si O O O Hf Hf O O O O Hf Hf O O Hf O O O Hf Hf O Hf O O O O O O Hf Hf Hf O Hf Hf O O O O O O O O O Hf Hf Hf O O O O Hf Hf O O O Hf O O Hf O Hf Hf O Hf O O O O Hf O O O O O Sc O O O Tc Tc O O O O O O Tc Sc O O Tc Sc O O O Sc O O O O O", "tags": "0001110010001000011100110010001011000011000011100001111111001111101111101221112211222212211111211122221112111111111222212222221111212121221222221111111111111111111111111111", "positions_angstrom": [[5.39, 8.342, 5.95], [2.246, 3.444, 6.033], [2.34, 6.485, 8.017], [2.368, 9.086, 11.587], [9.094, 5.065, 10.765], [3.636, 8.861, 12.548], [1.194, 2.421, 5.316], [0.856, 8.887, 6.532], [8.913, 3.986, 9.564], [4.861, 2.137, 6.648], [2.404, 6.354, 6.388], [0.125, 1.775, 7.641], [9.615, 9.459, 10.486], [1.341, 10.381, 6.094], [5.27, 7.155, 8.265], [6.27, 3.005, 6.66], [5.158, 4.375, 8.508], [3.409, 3.62, 10.185], [1.571, 1.379, 11.336], [5.176, 6.91, 12.772], [3.773, 2.955, 5.741], [7.704, 4.504, 8.544], [8.825, 9.835, 12.963], [3.769, 4.691, 12.514], [3.962, 6.274, 6.02], [1.108, 8.76, 8.129], [2.413, 8.086, 10.293], [6.443, 4.4, 7.513], [5.823, 9.786, 6.563], [7.312, 9.922, 5.974], [6.252, 9.436, 12.828], [1.628, 7.661, 5.793], [4.016, 5.994, 13.415], [7.165, 1.704, 10.74], [0.986, 2.712, 8.621], [5.941, 8.342, 9.121], [6.418, 5.698, 6.52], [5.719, 9.681, 8.192], [2.568, 0.134, 11.207], [10.25, 6.541, 12.426], [4.353, 1.982, 8.199], [0.433, 1.247, 6.137], [5.031, 0.62, 6.09], [8.786, 10.09, 6.527], [10.085, 9.902, 11.981], [5.285, 8.412, 10.582], [0.902, 8.976, 12.331], [1.553, 7.498, 9.031], [9.752, 8.802, 6.264], [9.444, 0.815, 5.675], [1.853, 4.984, 5.698], [2.689, 3.977, 11.574], [0.042, 5.761, 10.973], [5.161, 8.446, 12.196], [0.142, 0.932, 11.937], [2.151, 2.599, 12.222], [7.371, 0.085, 13.227], [5.8, 2.475, 10.339], [0.121, 3.906, 9.268], [8.699, 10.322, 8.142], [7.559, 8.236, 9.325], [8.426, 2.558, 10.142], [4.216, 5.575, 14.933], [0.297, 6.743, 9.728], [1.488, 1.806, 9.801], [2.088, 3.343, 7.632], [1.414, 4.969, 11.351], [8.325, 9.661, 9.541], [4.67, 3.084, 9.348], [7.261, 0.194, 10.179], [7.241, 1.45, 12.322], [5.295, 6.881, 6.663], [3.521, 1.54, 20.491], [7.788, 0.547, 25.68], [7.46, 9.297, 23.867], [7.51, 4.097, 20.487], [7.546, 0.922, 16.628], [0.477, 7.624, 21.853], [10.229, 0.552, 25.629], [4.931, 9.304, 23.671], [8.265, 5.955, 16.622], [0.003, 2.745, 17.748], [1.098, 4.047, 24.156], [2.537, 4.046, 25.682], [4.978, 7.552, 25.629], [8.934, 5.797, 25.256], [6.217, 3.922, 22.02], [7.788, 4.047, 25.684], [2.211, 2.297, 23.868], [0.058, 2.338, 21.528], [7.207, 7.42, 19.826], [5.883, 7.423, 17.947], [7.555, 4.129, 17.347], [6.154, 0.639, 22.005], [2.538, 0.546, 25.682], [6.294, 9.752, 16.954], [8.831, 3.637, 18.819], [1.002, 0.543, 22.03], [7.46, 2.298, 23.868], [3.682, 5.796, 25.257], [3.683, 9.296, 25.256], [6.348, 4.049, 24.157], [9.145, 3.791, 21.526], [10.222, 5.664, 21.506], [10.065, 9.511, 21.606], [2.21, 9.297, 23.867], [6.542, 2.255, 20.059], [5.694, 6.824, 21.238], [3.066, 7.272, 22.059], [1.022, 4.104, 22.052], [3.54, 0.6, 17.72], [0.446, 4.559, 17.283], [0.207, 7.104, 15.195], [3.778, 4.53, 21.491], [5.061, 2.225, 21.52], [1.097, 0.547, 24.156], [8.934, 2.298, 25.257], [10.229, 4.052, 25.626], [10.183, 2.304, 23.672], [3.465, 6.42, 19.601], [7.789, 7.547, 25.681], [1.098, 7.547, 24.154], [8.933, 9.297, 25.256], [2.538, 7.546, 25.68], [10.182, 9.306, 23.67], [10.182, 5.806, 23.67], [2.151, 0.528, 19.43], [0.542, 9.596, 19.841], [8.32, 6.123, 20.967], [7.552, 8.083, 16.652], [2.21, 5.796, 23.867], [7.393, 0.316, 20.296], [6.348, 7.547, 24.156], [8.272, 8.906, 20.925], [6.347, 0.547, 24.155], [0.791, 2.239, 19.67], [7.461, 5.796, 23.87], [10.229, 7.552, 25.626], [0.754, 7.9, 17.812], [3.683, 2.296, 25.258], [4.933, 2.303, 23.673], [4.978, 4.051, 25.628], [4.979, 0.549, 25.628], [4.932, 5.806, 23.672], [2.111, 10.458, 15.22], [4.803, 9.25, 18.256], [9.048, 0.867, 21.326], [3.081, 9.205, 19.404], [6.056, 7.303, 15.379], [4.922, 6.469, 16.478], [2.77, 1.191, 16.161], [2.503, 6.754, 13.481], [8.581, 7.86, 18.405], [3.529, 7.357, 16.893], [8.895, 9.458, 16.252], [8.429, 0.419, 18.512], [7.236, 0.581, 14.704], [4.043, 6.195, 21.21], [1.6, 7.776, 19.589], [6.114, 9.3, 19.708], [1.745, 2.586, 16.245], [0.809, 6.256, 13.885], [10.076, 9.612, 17.881], [0.914, 0.661, 17.682], [6.878, 5.301, 19.024], [6.464, 2.492, 17.065], [10.133, 6.227, 17.787], [0.426, 6.051, 19.691], [8.959, 2.513, 16.503], [5.365, 4.95, 17.118], [0.806, 4.638, 14.262], [4.093, 1.718, 15.285]]}, "structure_after_r2SCAN": {"cell_angstrom": [10.5, 10.5, 31.0], "elements": "O Si O Si O O O Si Si Si Si O O O O O O O Si O O O O O O O O Si Si O O O Si Si Si Si O O O O O Si O Si Si O O Si O O O Si Si Si O O Si O O O O O O O O O O Si Si O O Si O O O Hf Hf O O O O Hf Hf O O Hf O O O Hf Hf O Hf O O O O O O Hf Hf Hf O Hf Hf O O O O O O O O O Hf Hf Hf O O O O Hf Hf O O O Hf O O Hf O Hf Hf O Hf O O O O Hf O O O O O Sc O O O Tc Tc O O O O O O Tc Sc O O Tc Sc O O O Sc O O O O O", "tags": "0001110010001000011100110010001011000011000011100001111111001111101111101221112211222212211111211122221112111111111222212222221111212121221222221111111111111111111111111111", "positions_angstrom": [[5.39, 8.342, 5.95], [2.246, 3.444, 6.033], [2.34, 6.485, 8.017], [2.413, 9.079, 11.555], [9.123, 5.088, 10.786], [3.651, 8.814, 12.534], [1.194, 2.421, 5.316], [0.856, 8.887, 6.532], [8.914, 3.998, 9.594], [4.861, 2.137, 6.648], [2.404, 6.354, 6.388], [0.125, 1.775, 7.641], [9.654, 9.445, 10.449], [1.341, 10.381, 6.094], [5.27, 7.155, 8.265], [6.27, 3.005, 6.66], [5.158, 4.375, 8.508], [3.43, 3.621, 10.185], [1.613, 1.366, 11.328], [5.232, 6.902, 12.818], [3.773, 2.955, 5.741], [7.704, 4.504, 8.544], [8.854, 9.787, 12.911], [3.818, 4.687, 12.509], [3.962, 6.274, 6.02], [1.108, 8.76, 8.129], [2.456, 8.087, 10.256], [6.443, 4.4, 7.513], [5.823, 9.786, 6.563], [7.312, 9.922, 5.974], [6.267, 9.425, 12.866], [1.628, 7.661, 5.793], [4.168, 5.9, 13.507], [7.176, 1.698, 10.821], [0.986, 2.712, 8.621], [5.941, 8.342, 9.121], [6.418, 5.698, 6.52], [5.719, 9.681, 8.192], [2.62, 0.128, 11.18], [10.342, 6.53, 12.493], [4.353, 1.982, 8.199], [0.433, 1.247, 6.137], [5.031, 0.62, 6.09], [8.786, 10.09, 6.527], [10.121, 9.877, 11.952], [5.323, 8.394, 10.599], [0.945, 8.953, 12.286], [1.553, 7.498, 9.031], [9.752, 8.802, 6.264], [9.444, 0.815, 5.675], [1.853, 4.984, 5.698], [2.732, 3.964, 11.591], [0.079, 5.758, 11.022], [5.195, 8.425, 12.223], [0.186, 0.904, 11.917], [2.199, 2.578, 12.22], [7.423, 0.025, 13.312], [5.81, 2.453, 10.36], [0.121, 3.906, 9.268], [8.699, 10.322, 8.142], [7.562, 8.248, 9.308], [8.417, 2.6, 10.234], [4.548, 5.373, 14.932], [0.329, 6.738, 9.77], [1.506, 1.813, 9.797], [2.088, 3.343, 7.632], [1.442, 4.948, 11.399], [8.339, 9.663, 9.548], [4.691, 3.073, 9.36], [7.304, 0.21, 10.207], [7.241, 1.406, 12.404], [5.295, 6.881, 6.663], [3.91, 1.139, 20.732], [8.178, 0.207, 25.926], [7.85, 8.957, 24.113], [7.843, 3.783, 20.694], [7.861, 0.61, 16.808], [0.812, 7.279, 22.066], [10.619, 0.212, 25.876], [5.321, 8.964, 23.917], [8.587, 5.618, 16.794], [0.339, 2.402, 17.963], [1.487, 3.707, 24.402], [2.927, 3.706, 25.928], [5.368, 7.212, 25.875], [9.324, 5.457, 25.502], [6.613, 3.581, 22.248], [8.178, 3.707, 25.931], [2.6, 1.957, 24.114], [0.414, 2.002, 21.781], [7.561, 7.12, 20.104], [6.071, 7.074, 18.067], [7.831, 3.826, 17.538], [6.534, 0.312, 22.232], [2.928, 0.206, 25.928], [6.626, 9.412, 17.16], [9.205, 3.438, 18.962], [1.392, 0.187, 22.208], [7.85, 1.959, 24.115], [4.072, 5.457, 25.503], [4.073, 8.956, 25.502], [6.737, 3.709, 24.403], [9.497, 3.436, 21.687], [10.563, 5.306, 21.778], [10.419, 9.163, 21.864], [2.6, 8.957, 24.114], [6.909, 1.926, 20.276], [5.982, 6.421, 21.348], [3.347, 6.803, 22.166], [1.372, 3.764, 22.29], [3.802, 0.234, 17.962], [0.854, 4.196, 17.467], [0.31, 7.124, 15.225], [4.171, 4.097, 21.632], [5.432, 1.893, 21.772], [1.487, 0.207, 24.403], [9.324, 1.958, 25.504], [10.619, 3.713, 25.872], [10.573, 1.964, 23.918], [3.743, 5.981, 19.696], [8.178, 7.207, 25.928], [1.488, 7.208, 24.4], [9.323, 8.957, 25.502], [2.928, 7.206, 25.926], [10.572, 8.966, 23.916], [10.571, 5.466, 23.917], [2.455, 0.169, 19.764], [0.846, 9.209, 20.066], [8.656, 5.78, 21.167], [7.881, 7.764, 16.84], [2.6, 5.456, 24.114], [7.753, 0.001, 20.543], [6.737, 7.207, 24.402], [8.618, 8.557, 21.157], [6.737, 0.207, 24.402], [1.12, 1.901, 19.904], [7.85, 5.456, 24.116], [10.619, 7.212, 25.873], [0.976, 7.484, 18.062], [4.073, 1.956, 25.504], [5.322, 1.963, 23.92], [5.368, 3.711, 25.875], [5.369, 0.209, 25.874], [5.321, 5.466, 23.918], [2.207, 9.803, 15.64], [5.122, 9.003, 18.518], [9.411, 0.512, 21.556], [3.395, 8.821, 19.626], [6.373, 7.062, 15.524], [5.24, 6.198, 16.6], [2.927, 0.634, 16.392], [2.633, 6.664, 13.677], [8.826, 7.524, 18.603], [3.724, 6.868, 16.933], [9.207, 9.13, 16.429], [8.734, 0.083, 18.709], [7.438, 0.398, 14.829], [4.344, 5.767, 21.295], [1.902, 7.397, 19.842], [6.459, 8.968, 19.924], [1.944, 2.068, 16.357], [0.909, 6.242, 13.955], [10.386, 9.25, 18.125], [1.227, 0.293, 17.97], [7.146, 4.946, 19.179], [6.774, 2.158, 17.264], [10.425, 5.756, 18.112], [0.783, 5.651, 19.963], [9.303, 2.128, 16.712], [5.656, 4.629, 17.146], [0.811, 4.644, 14.377], [4.231, 1.006, 15.404]]}, "run_times": ["melt and quench of 2 cells with the learned potential PET-MAD, 64 runs (172 atoms): 2,296 to 7,483 s each on 4 vCPUs (AMD EPYC, Intel Xeon).", "r²SCAN relaxation, 128 runs (172 atoms): 174 to 1,281 s each on 16 vCPUs (AMD EPYC, Intel Xeon).", "HSE06 single point, 4 runs (172 atoms): 741 to 2,002 s each on 16 vCPUs (AMD EPYC, Intel Xeon)."]}